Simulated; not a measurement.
{"formula": "ScIn(PO4)2", "space_group": "I-4m2", "property": "band gap under pressure", "method": {"name": "r²SCAN, from cells of slightly less and more volume with the shape and atoms relaxed, at 0 K", "program": "dft", "known_error": "In our tests of r²SCAN on nine mostly stiff crystals without moments, the gap's dE/d ln V was on average 1.0 eV from the measured one and its dE/dP 7 meV per GPa, though a soft crystal's error per GPa can be many times that."}, "notes": ["The remaining notes are on the crystal's structure and ground state.", "The gap in r²SCAN is typically 20 to 30% too narrow, by our tests."], "values": {"gap_slope_with_pressure_meV_per_GPa": 58.6, "gap_slope_with_log_volume_eV": -9.28, "least_direct_gap_slope_with_log_volume_eV": -9.28, "hydrostatic_bulk_modulus_GPa": 158}, "structure": {"cell": {"a": 6.642, "c": 5.847}, "sites": [["Sc", "2a", 0, 0, 0], ["In", "2c", 0, 0.5, 0.25], ["P", "2b", 0, 0, 0.5], ["P", "2d", 0, 0.5, 0.75], ["O", "8i", 0.177, 0, 0.6698], ["O", "8i", 0.319, 0, 0.0848]], "relaxed_in": "r²SCAN", "starting_structure": "a calculated one, made by putting other elements into a structure from the Materials Project or the Crystallography Open Database and relaxing it with the learned potential PET-OMat"}, "ground_state": {"method": "r²SCAN", "program": "dft", "energy_above_hull_meV_per_atom": 17, "band_gap_eV": 4.78, "magnetic_order": "none"}, "notes_on_the_results": {"notes": ["With 2% less and more volume (steps of 0.02 in ln V), and the shape and atoms relaxed, the pressure changes by +3.39 and −2.95 GPa, which is a bulk modulus of 158 GPa. Each 1% of volume changes a by 0.45% and c by 0.09%.", "The r²SCAN gap changes by +190 meV when squeezed and by −181 meV when stretched, so dE/d ln V is −9.28 eV and dE/dP is 58.6 meV per GPa.", "The gap stays direct, so the least direct gap has nearly the same slope."]}, "run_times": {"this_property": ["r²SCAN relaxation in a fixed cell, 5 runs (12 atoms, 7×7×7 k-mesh): from 6 s (1 step) to 12 s (4 steps) on 16 vCPUs (AMD EPYC), summing to 50 s.", "r²SCAN single point with band energies, 3 runs (12 atoms): from 10 s (4×4×4 k-mesh, bands at 38 k-points) to 12 s (72 k-points, bands at 36 k-points) on 4 vCPUs (AMD EPYC), summing to 32 s.", "Together these used 15 vCPU-minutes."]}}